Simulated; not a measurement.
{"defect": "a vacancy of O", "passivant": "2 H", "place": "3.1 Å into the amorphous InGaZnO₄ from interface 2, amorphous InGaZnO₄ over amorphous SiO₂", "stack": "amorphous SiO₂ on amorphous InGaZnO₄", "series": ["the passivants of one O vacancy (at O204, a vacancy of O) in a stack of amorphous SiO₂ on amorphous InGaZnO₄, by the passivant", "2 H at the O vacancy of amorphous InGaZnO₄ in a stack of amorphous SiO₂ on amorphous InGaZnO₄, by its depth at interface 2, amorphous InGaZnO₄ over amorphous SiO₂"], "model": "The clean cell has 245 atoms and is 11.0 × 11.0 Å in the plane. It repeats 14 Å of amorphous InGaZnO₄ and 12 Å of amorphous SiO₂, with no vacuum. The periodic stack has 14 Å of amorphous InGaZnO₄ and 12 Å of amorphous SiO₂, with two abrupt interfaces and no hydrogen. Both glasses were melted and quenched together, with walls to keep their cations from mixing, on the learned potential NEP89, and then annealed on the learned potential PET-MAD, while a restraint kept the layers from polarising along the normal. This one was chosen from 8 that r²SCAN relaxed, by their energies, gaps, built-in fields and odd coordinations. r²SCAN aged it by keeping whichever of 644 local disturbances lowered it, and relaxed its atoms and its period at a fixed area. The disorder of so small a cell leaves a built-in field of about 0.6 V/nm in the amorphous SiO₂, in r²SCAN. It is one model of many possible local structures.", "method": "Plane-wave PAW DFT in our DFT code, with waves that fade out about a cutoff of 510 eV and end at 561, the one k-point (¼, ¼, ¼) and 0.01 eV of Gaussian smearing. The meta-GGA r²SCAN and the screened hybrid HSE06 each relaxed all the atoms, at a fixed lattice. The learned potential PET-MAD, which knows no charge, relaxed 50 starts of the bare defect and 56 with the passivant, and proposed their forms. Rough neutral single points, and then the relaxed states' orbitals, suggested which charges could be stable with the Fermi level between about -0.3 and 2.9 eV on HSE06's scale below. No charge past ±4 was tried, nor past ±2 in a cell that differs from the clean one only by an O atom or an added H. r²SCAN relaxed the likeliest forms, and any that were built by rule, with the charge +2, +1 or 0 when bare and +4, +2, +1 or 0 with the passivant. In each charge that the bare defect or the passivated one held, it also relaxed any new form among the lowest two that another learned potential found from those forms and 32 or more distortions. For the bare and the passivated defect that search had two rounds, whose starts and forms are counted together, repeats included. The second had more and other distortions, and handed up to twice as many forms to r²SCAN. In the end, in the model of the images, one Gaussian and its dipole were replaced, unless that gave a lower energy, by three Gaussian charges of either sign, at the defect's centre and 4 Å above and below it, which add up to its own and are fitted to the far atoms' potential. The forms were then ranked again. HSE06 relaxed the lowest of them, and further starts. Each charge's lowest state was then solved again with a free spin and a search for lower electronic states. A charge counts only if it stays at the defect, and its periodic images are removed by this study's own solution of Komsa and Pasquarello's model for layered dielectrics. The single points are only of the charges that HSE06 holds. So small a cell can't show a shallow level. A layer's band edges are calculated apart, in the same functional on a k-mesh, and lined up by the potential at its inner atoms. They are the bulk material's, and lack a thin layer's confinement, though a monolayer's are those of the lone sheet. A crystal's have r²SCAN's shift from spin–orbit coupling, which nothing else has, and a glass's lie in the tails of its bands. No energy has vibrations or temperature.", "known_errors": "Against 10 measured activation energies of H₂'s reaction with dangling bonds and of the H's loss, with zero-point terms, HSE06 was 0.35 eV off on average (16% of their size). That missed our marks, but beat predicting no change between like cases. The others' mean misses were: HISS 0.36 eV (17%), r²SCAN 0.39 eV (18%). At the Si and Ge of a channel, its barriers counted from H₂ in the gas were on average 0.33 eV too low (21%), and its energies to free an H atom 0.48 eV too high (18%). Some of the measured barriers count from H₂ dissolved in the oxide, which could move that first error by 0.1 eV (6%) either way. Those are all in Si, SiGe, SiC or SiO₂, and no other material's, passivant's or step's energy was checked. r²SCAN's anharmonic X–H stretches were on average 2.6% from 12 measured ones, some of them on free surfaces. That failed our check, as it did no better between like cases than predicting no change. Against 10 measured levels of dangling bonds at Si and SiC under SiO₂, HSE06 was 0.58 eV off on average (28% of the gap). That failed our check, as it did no better between like cases than predicting no change. On Si its +1/0 levels were on average 0.31 eV too low (28%), and its 0/−1 levels 0.13 eV too high (12%). On SiC those of a C adatom over a second-layer C, which may not be the measured centre, were 2.01 eV too high (62%). Against 46 measured levels of main-group defects in bulk crystals, placed in the middle of such stacks' channels, HSE06 gave a value for 43, and was 0.13 eV off on average (7% of the gap). That missed our marks, but beat predicting no change between like cases. Against 24 measured levels of transition metals placed likewise, HSE06 was 0.18 eV off on average (13% of the gap). That passed our check. Against 9 measured levels in insulators, which are less surely assigned, HSE06 gave a value for 7, and was 0.54 eV off on average (8% of the insulator's calculated gap), mostly too low. That missed our marks, but beat predicting no change between like cases. Against 36 measured valence offsets at insulators, HSE06 was 0.73 eV off on average (36% of their size), mostly too low. That missed our marks, but beat predicting no change between like cases. HSE06's isotropic hyperfine couplings were a median of 22% from 9 measured ones. That missed our marks, but beat predicting no change between like cases. This stack's HSE06 barrier for holes from amorphous InGaZnO₄ into amorphous SiO₂, as a mean over its interfaces, is 0.81 eV (51%) under one laboratory's measurement. A 4×4 k-mesh moved r²SCAN's formation energies of seven defects by up to 0.03 eV (about 1%) in a stack on Si that is 12 Å wide, and a Si vacancy's by 0.18 eV (about 5%) in one of 11 Å. The search for forms had one round unless the method says two, and it can miss a lower one, above all in a glass. After one round, a harder search put some charge over 0.1 eV lower in r²SCAN in 18 of 70 random defects, by 0.55 eV on average (19% of those formation energies) and up to 1.3. After two, a third round did so in 8 of 50 others, by 0.47 eV on average (23% of those formation energies) and up to 1.0. A state with fewer than two unpaired electrons had our DFT code's light search for lower electronic states, and its standard one lowered none of 180 such states. In 139 defects, VASP's r²SCAN levels on the same structures differed by 0.02 eV on average (0.8% of the first layer's HSE06 gap). In 73 cases drawn at random, a wider search from another seed found a passivated form over 0.1 eV lower in r²SCAN for 21, by up to 3.44 eV (74% of its binding energy). In 69 cases, VASP's r²SCAN binding energy on the same structures differed by 0.03 eV on average (0.5%).", "notes": ["In HSE06's charge +4 the passivant has left the vacancy's neighbours, and bonds only to O81 and O75. That charge's energies and levels are those of the open vacancy with the passivant beside it.", "The lone interstitial: In HSE06's charge +1 it brings the new bonds Zn45–O140 and O225–H246.", "Bare: No vacancy was annealed. An ionic glass can close up around an ionised one, so charge +2 may reach lower forms, which would raise its levels. In two bulk cells of amorphous IGZO, anneals gained 0.5 to 0.9 eV, though much of that may have been the glass's own ageing.", "Bare: A level within about 1 eV of an edge of amorphous InGaZnO₄ may be that of a carrier which the glass traps by itself, beside the defect.", "With the passivant: In HSE06 the far atoms' potential fits the model of charge +4 poorly, so its correction is less sure.", "With the passivant: A level within about 1 eV of an edge of amorphous InGaZnO₄ may be that of a carrier which the glass traps by itself, beside the defect."], "conventions": "Edges, levels and orbitals count from each functional's own valence edge of amorphous InGaZnO₄, where that layer comes nearest to the bare defect, though a lone interstitial inside that layer counts from the edge at its own place. A built-in field makes that edge vary with depth, which moves any energy that changes the charge. A binding energy is what it takes to remove the passivant, and a reaction energy is negative where passivation gives energy off. An energy at an edge or at mid-gap has the Fermi level there in amorphous InGaZnO₄, and each defect in its lowest held charge. Atoms keep their numbers in the clean stack, added ones follow those, and z runs across the layers. Each near atom is at its periodic image nearest the defect, so a bond may cross the cell's edge. An IAO charge is an atom's charge in our DFT code's intrinsic atomic orbitals.", "band_edges_eV": {"HSE06": {"amorphous InGaZnO₄": {"valence": 0.0, "conduction": 2.62}, "amorphous SiO₂": {"valence": -1.17, "conduction": 6.3}}, "HISS": {"amorphous InGaZnO₄": {"valence": 0.0, "conduction": 3.55}, "amorphous SiO₂": {"valence": -1.33, "conduction": 7.21}}, "TASK": {"amorphous InGaZnO₄": {"valence": 0.0, "conduction": 2.47}, "amorphous SiO₂": {"valence": -1.39, "conduction": 7.11}}, "r²SCAN": {"amorphous InGaZnO₄": {"valence": 0.0, "conduction": 1.51}, "amorphous SiO₂": {"valence": -1.19, "conduction": 5.18}}}, "binding_energy_eV": {"against 2 free H atoms": {"with both in charge +2": {"HSE06": 5.71, "HISS": 5.76, "r²SCAN": 5.93}, "at the valence edge": {"HSE06": 9.42, "HISS": 10.48, "r²SCAN": 7.77}, "at mid-gap": {"HSE06": 6.79, "HISS": 6.93, "r²SCAN": 6.26}, "at the conduction edge": {"HSE06": 4.96, "HISS": 4.34, "r²SCAN": 5.56}}, "against 2 separate atoms of interstitial H, as found at one place 6.0 Å into the amorphous InGaZnO₄": {"at the valence edge, where HSE06 gives that the charge +1": {"HSE06": -1.61, "r²SCAN": -1.47}, "at mid-gap, where HSE06 gives that the charge +1": {"HSE06": -1.61, "r²SCAN": -1.47}, "at the conduction edge, where HSE06 gives that the charge +1": {"HSE06": -0.82, "r²SCAN": -0.66}}}, "reaction_energy_at_mid-gap_eV": {"exchanging atoms with H₂ molecules": {"HSE06": -2.26, "HISS": -2.4, "r²SCAN": -1.59}}, "effect on the gap of amorphous InGaZnO₄": {"bare, it has a deep level in the gap; with the passivant, it has a deep level in the gap, but in charge +4 the passivant has left the vacancy": ["HSE06", "HISS", "TASK", "r²SCAN"]}, "lowest_held_charges_as_the_Fermi_level_rises_through_that_gap": {"bare": {"HSE06": ["+2", "0"], "HISS": ["+2", "0"], "TASK": ["+2", "+1", "0"], "r²SCAN": ["+2", "+1", "0"]}, "passivated": {"HSE06": ["+4", "+2"], "HISS": ["+4", "+2"], "TASK": ["+4", "+2"], "r²SCAN": ["+4", "+2"]}}, "charge_transition_levels_eV": {"bare": {"+2/+1, which are never the lowest together in HSE06": {"HSE06": 2.29, "HISS": 2.92, "TASK": 1.4, "r²SCAN": 1.28}, "+2/0": {"HSE06": 2.25, "HISS": 2.84, "TASK": 1.45, "r²SCAN": 1.33}, "+1/0, which are never the lowest together in HSE06": {"HSE06": 2.21, "HISS": 2.77, "TASK": 1.5, "r²SCAN": 1.37}}, "passivated": {"+4/+2": {"HSE06": 1.85, "HISS": 2.36, "TASK": 0.89, "r²SCAN": 0.92}}}, "agreement_of_the_functionals": {"spread_of_the_binding_energy_at_mid-gap": "0.67 eV, or 10% of HSE06's binding energy", "all_give_the_reaction_with_the_elements_one_sign": true}, "bare_at_mid-gap_in_HSE06": [{"charge": "+2", "net_spin_moment_mu_B": 0, "atoms": [{"atom": "Zn55", "bonds_angstrom": {"O181": 1.887, "O95": 1.989, "O227": 1.998, "O189": 2.236}, "bond_angles_degrees": [79.1, 88.0, 89.2, 117.1, 137.5, 157.5], "iao_charge": 1.5, "iao_charge_in_the_clean_stack": 1.51}, {"atom": "Ga6", "bonds_angstrom": {"O201": 1.895, "O81": 1.949, "O213": 1.957, "O198": 1.959, "O115": 2.049}, "iao_charge": 1.13, "iao_charge_in_the_clean_stack": 1.11}, {"atom": "In38", "bonds_angstrom": {"O125": 1.985, "O68": 2.017, "O98": 2.062, "O189": 2.142}, "bond_angles_degrees": [82.1, 86.4, 88.6, 118.2, 136.0, 150.1], "iao_charge": 1.17, "iao_charge_in_the_clean_stack": 1.16}, {"atom": "In27", "bonds_angstrom": {"O231": 2.08, "O89": 2.132, "O192": 2.169, "O221": 2.196, "O232": 2.238, "O121": 2.276}, "iao_charge": 1.17, "iao_charge_in_the_clean_stack": 1.17}, {"atom": "O225", "bonds_angstrom": {"Zn47": 1.954, "Zn45": 1.986, "In35": 2.126, "Zn51": 2.297}, "bond_angles_degrees": [78.8, 79.6, 87.2, 98.7, 124.5, 131.3], "iao_charge": -1.23, "iao_charge_in_the_clean_stack": -1.12}, {"atom": "Zn51", "bonds_angstrom": {"O106": 1.872, "O187": 1.965, "O122": 1.973, "O225": 2.297}, "bond_angles_degrees": [74.7, 85.5, 86.5, 91.1, 117.6, 144.0], "iao_charge": 1.49, "iao_charge_in_the_clean_stack": 1.51}, {"atom": "O201", "bonds_angstrom": {"Ga6": 1.895, "Ga12": 1.941, "Zn57": 1.992}, "bond_angles_degrees": [96.0, 107.5, 143.8], "iao_charge": -0.97, "iao_charge_in_the_clean_stack": -1.05}, {"atom": "Zn59", "bonds_angstrom": {"O222": 1.971, "O119": 1.988, "O90": 1.993, "O117": 2.029}, "bond_angles_degrees": [84.6, 89.8, 91.7, 109.7, 128.3, 156.5], "iao_charge": 1.55, "iao_charge_in_the_clean_stack": 1.54}], "distances_across_the_defect_angstrom": {"Zn55–In38": 3.4, "Ga6–In38": 4.24, "Zn55–Ga6": 4.28}, "new_bonds_angstrom": {"Ga6–O213": 1.96, "Zn45–O140": 2.13, "Zn51–O225": 2.3, "Zn55–O189": 2.24}, "broken_bonds_angstrom": {"In27–O225": 3.31, "Zn51–O201": 3.36, "Zn59–O95": 2.94, "Zn60–O98": 2.52}, "largest_move_of_a_host_atom_angstrom": {"within 5 Å": 0.88, "beyond": 0.61}, "included_correction_for_periodic_images_eV": 0.28}], "passivated_in_HSE06": [{"charge": "+4", "net_spin_moment_mu_B": 0, "atoms": [{"atom": "H246", "bonds_angstrom": {"O81": 1.006}, "iao_charge": 0.38}, {"atom": "H247", "bonds_angstrom": {"O75": 0.981}, "iao_charge": 0.37}, {"atom": "Zn55", "bonds_angstrom": {"O181": 1.909, "O95": 2.004, "O227": 2.014, "O189": 2.166}, "bond_angles_degrees": [81.7, 85.6, 89.9, 116.9, 134.3, 157.4], "iao_charge": 1.51, "iao_charge_in_the_clean_stack": 1.51}, {"atom": "Ga6", "bonds_angstrom": {"O201": 1.892, "O213": 1.929, "O198": 1.931, "O115": 2.024, "O81": 2.041}, "iao_charge": 1.15, "iao_charge_in_the_clean_stack": 1.11}, {"atom": "In38", "bonds_angstrom": {"O125": 2.001, "O68": 2.043, "O98": 2.121, "O189": 2.173, "O214": 2.427}, "iao_charge": 1.18, "iao_charge_in_the_clean_stack": 1.16}, {"atom": "Ga7", "bonds_angstrom": {"O208": 1.801, "O214": 1.854, "O69": 1.869, "O189": 1.944}, "bond_angles_degrees": [96.4, 102.3, 102.6, 111.0, 120.0, 122.5], "iao_charge": 1.1, "iao_charge_in_the_clean_stack": 1.09}, {"atom": "O68", "bonds_angstrom": {"Zn60": 1.983, "In38": 2.043, "In40": 2.058, "In23": 2.46}, "bond_angles_degrees": [89.3, 97.0, 97.9, 100.5, 122.4, 136.9], "iao_charge": -0.94, "iao_charge_in_the_clean_stack": -0.93}, {"atom": "In23", "bonds_angstrom": {"O92": 2.044, "O88": 2.1, "O98": 2.12, "O75": 2.257, "O68": 2.46}, "iao_charge": 1.2, "iao_charge_in_the_clean_stack": 1.25}], "distances_across_the_defect_angstrom": {"Zn55–In38": 3.54, "Zn55–Ga6": 4.17, "Ga6–In38": 4.53}, "new_bonds_angstrom": {"Ga6–O213": 1.93, "In23–O68": 2.46, "In23–O88": 2.1, "In38–O214": 2.43, "Zn45–O140": 2.08, "Zn51–O225": 2.16, "Zn55–O189": 2.17, "Zn60–O102": 2.24, "O75–H247": 0.98, "O81–H246": 1.01}, "broken_bonds_angstrom": {"Ga7–O68": 3.27, "In23–O81": 3.55, "In27–O225": 3.46, "Zn42–O75": 2.66, "Zn45–O106": 2.96, "Zn50–O114": 2.72, "Zn51–O201": 3.31, "Zn59–O95": 2.99, "Zn60–O88": 2.85, "Zn60–O98": 3.88}, "largest_move_of_a_host_atom_angstrom": {"within 5 Å": 1.51, "beyond": 0.54}, "included_correction_for_periodic_images_eV": 1.16, "near_atoms_angstrom": {"H246": [-0.94, 1.34, -0.4], "O81": [-0.46, 1.33, -1.28], "Ga6": [1.55, 1.39, -0.92], "O98": [-1.97, 1.17, 0.83], "O75": [-1.57, -1.61, -1.08], "O201": [2.43, 0.52, 0.51], "Zn42": [0.96, -1.75, -1.89], "Zn55": [1.18, -1.85, 1.68], "O95": [1.17, -2.61, -0.18], "O198": [1.97, -0.04, -2.15], "In38": [-1.09, 0.67, 2.7], "O115": [1.15, 2.74, 0.54], "H247": [-1.68, -2.51, -0.7], "In23": [-3.07, -0.55, 0.23], "O189": [0.51, -0.65, 3.35], "Si156": [-1.31, 2.37, -2.37], "O68": [-2.57, -0.73, 2.64], "O227": [-0.28, -3.19, 2.06], "O125": [0.1, 2.21, 3.17], "O181": [2.88, -1.48, 2.45], "O213": [2.53, 2.83, -1.76], "O195": [-0.82, 1.75, -3.76], "In21": [-1.97, -2.22, -3.1], "O88": [-3.44, -2.47, 0.98], "O185": [-2.97, 2.23, -2.29], "In40": [-2.2, -2.74, 2.79], "O92": [-4.28, -0.24, -1.38], "Ga7": [-0.38, -1.06, 5.03], "O214": [-1.43, 0.46, 5.09], "Zn60": [-4.52, -0.78, 3.01], "O69": [-1.15, -2.73, 4.67], "O208": [0.83, -1.46, 6.31]}}, {"charge": "+2", "net_spin_moment_mu_B": 0, "atoms": [{"atom": "H246", "bonds_angstrom": {"O81": 0.995}, "iao_charge": 0.37}, {"atom": "H247", "bonds_angstrom": {"Zn55": 1.797, "In38": 1.846}, "bond_angles_degrees": [104.5], "iao_charge": -0.32}, {"atom": "Zn55", "bonds_angstrom": {"H247": 1.797, "O181": 1.911, "O227": 1.997, "O95": 2.176, "O189": 2.237}, "iao_charge": 1.51, "iao_charge_in_the_clean_stack": 1.51}, {"atom": "Ga6", "bonds_angstrom": {"O213": 1.912, "O198": 1.919, "O115": 1.92, "O201": 1.942, "O81": 2.186}, "iao_charge": 1.14, "iao_charge_in_the_clean_stack": 1.11}, {"atom": "In38", "bonds_angstrom": {"H247": 1.846, "O125": 2.006, "O68": 2.091, "O98": 2.133, "O189": 2.21}, "iao_charge": 1.0, "iao_charge_in_the_clean_stack": 1.16}, {"atom": "In23", "bonds_angstrom": {"O92": 2.028, "O75": 2.061, "O98": 2.071, "O88": 2.134}, "bond_angles_degrees": [94.7, 102.8, 107.5, 107.5, 117.3, 125.2], "iao_charge": 1.22, "iao_charge_in_the_clean_stack": 1.25}, {"atom": "O81", "bonds_angstrom": {"H246": 0.995, "Si156": 1.706, "Ga6": 2.186}, "bond_angles_degrees": [108.6, 111.0, 127.3], "iao_charge": -0.77, "iao_charge_in_the_clean_stack": -0.86}, {"atom": "Zn59", "bonds_angstrom": {"O119": 1.961, "O222": 2.013, "O117": 2.027, "O95": 2.05}, "bond_angles_degrees": [90.8, 92.9, 105.1, 111.7, 114.1, 140.8], "iao_charge": 1.53, "iao_charge_in_the_clean_stack": 1.54}], "distances_across_the_defect_angstrom": {"Zn55–In38": 2.88, "Ga6–In38": 4.06, "Zn55–Ga6": 4.22}, "new_bonds_angstrom": {"Ga6–O213": 1.91, "In23–O88": 2.13, "In38–H247": 1.85, "Zn55–O189": 2.24, "Zn55–H247": 1.8, "O81–H246": 1.0}, "broken_bonds_angstrom": {"In23–O81": 3.32, "Zn59–O90": 2.67}, "largest_move_of_a_host_atom_angstrom": {"within 5 Å": 1.14, "beyond": 0.45}, "included_correction_for_periodic_images_eV": 0.34}], "hydrogen's_vibrations_in_r²SCAN": {"charge": "+4", "stretches_with_only_that_bond's_atoms_moving_per_cm": [{"bond": "O75–H247", "length_angstrom": 0.986, "with_H": {"harmonic": 3353, "anharmonic_fundamental": 3076}, "with_D": {"harmonic": 2441, "anharmonic_fundamental": 2296}}], "harmonic_modes_of_its_H_with_all_other_atoms_held_per_cm": [896, 949, 1100, 1314, 2661, 3253], "their_zero_point_energy_eV": {"H": 0.631, "D": 0.446}}, "higher_forms_with_the_passivant": {"charge +4": {"r²SCAN": [{"eV_higher": 0.06, "net_spin_moment_mu_B": 0, "new_bonds_angstrom": {"Ga6–O213": 1.93, "In23–O68": 2.4, "In23–O88": 2.11, "In38–O214": 2.42, "Zn45–O140": 2.07, "Zn51–O225": 2.21, "Zn55–O189": 2.14, "Zn60–O102": 2.19, "O75–H247": 0.97, "O81–H246": 1.01}, "broken_bonds_angstrom": {"Ga7–O68": 3.31, "In23–O81": 3.63, "In27–O225": 3.42, "Zn42–O75": 2.9, "Zn45–O106": 2.92, "Zn50–O114": 2.71, "Zn51–O201": 3.34, "Zn59–O95": 3.49, "Zn60–O88": 2.88, "Zn60–O98": 3.97}}, {"eV_higher": 0.82, "net_spin_moment_mu_B": 0, "new_bonds_angstrom": {"Ga6–O213": 1.95, "In23–O185": 2.45, "In38–O214": 2.45, "In38–O231": 2.36, "Zn45–O140": 2.06, "Zn48–O114": 2.04, "Zn51–O225": 2.22, "Zn55–O189": 2.14, "O75–H246": 0.99, "O98–H247": 0.98}, "broken_bonds_angstrom": {"Ga7–O68": 3.05, "In27–O225": 3.55, "Zn42–O75": 2.38, "Zn45–O106": 2.36, "Zn48–O231": 2.96, "Zn50–O114": 2.77, "Zn51–O201": 3.4, "Zn59–O95": 3.0, "Zn60–O98": 3.44}}, {"eV_higher": 0.88, "net_spin_moment_mu_B": 0, "new_bonds_angstrom": {"Ga6–O213": 1.9, "In23–O88": 2.13, "Zn49–O202": 2.2, "Zn51–O92": 2.21, "O81–H247": 1.01, "O201–H246": 0.97}, "broken_bonds_angstrom": {"Ga7–O68": 2.82, "Ga20–O242": 2.92, "In23–O81": 3.3, "In27–O225": 2.81, "In29–O122": 2.58, "Zn49–O100": 3.05, "Zn50–O114": 2.53, "Zn51–O201": 3.25, "Zn60–O98": 3.43}}, {"eV_higher": 1.11, "net_spin_moment_mu_B": 0, "new_bonds_angstrom": {"Ga3–O119": 2.01, "Ga6–O213": 1.89, "In23–O68": 2.26, "In23–O88": 2.13, "In38–O214": 2.28, "In39–O88": 2.38, "In40–O224": 2.25, "Zn51–O92": 1.94, "Zn55–O189": 2.06, "Zn60–O102": 2.06, "O98–H246": 1.03, "O198–H247": 1.0}, "broken_bonds_angstrom": {"Ga6–O198": 2.58, "Ga7–O68": 3.69, "In23–O81": 3.51, "In27–O225": 2.78, "In35–O119": 3.02, "In40–O88": 3.36, "Zn50–O114": 2.78, "Zn51–O122": 3.15, "Zn51–O201": 3.62, "Zn54–O224": 2.73, "Zn59–O90": 2.73, "Zn60–O62": 2.73, "Zn60–O98": 3.8}}]}, "charge +2": {"HSE06": [{"eV_higher": 0.1, "net_spin_moment_mu_B": 0, "new_bonds_angstrom": {"Ga6–O213": 1.91, "In23–O88": 2.16, "In38–H247": 1.87, "Zn55–H247": 1.76, "O81–H246": 0.99}, "broken_bonds_angstrom": {"Ga7–O68": 2.73, "In23–O81": 3.31, "Zn59–O90": 2.53, "Zn60–O98": 3.03}}], "r²SCAN": [{"eV_higher": 0.09, "net_spin_moment_mu_B": 0, "new_bonds_angstrom": {"Ga6–O213": 1.9, "In38–H247": 1.86, "Zn51–O92": 2.2, "Zn55–H247": 1.81, "O211–H246": 0.98}, "broken_bonds_angstrom": {"Ga6–O81": 3.23, "In29–O115": 2.65, "In33–O115": 2.64, "In35–O119": 2.86, "Zn51–O122": 2.58}}, {"eV_higher": 0.16, "net_spin_moment_mu_B": 0, "new_bonds_angstrom": {"Ga6–O213": 1.91, "In23–O88": 2.28, "O75–H247": 1.01, "O81–H246": 0.97}, "broken_bonds_angstrom": {"Ga6–O81": 3.5, "Ga12–O201": 3.18, "In33–O115": 3.05, "Zn60–O88": 2.39}}, {"eV_higher": 0.46, "net_spin_moment_mu_B": 0, "new_bonds_angstrom": {"Ga6–O213": 1.96, "In38–H247": 1.85, "Zn51–O225": 2.28, "Zn55–H247": 1.77, "O115–H246": 1.01}, "broken_bonds_angstrom": {"Ga12–O115": 2.43, "In27–O225": 3.26, "Zn51–O201": 3.3}}, {"eV_higher": 0.65, "net_spin_moment_mu_B": 0, "new_bonds_angstrom": {"Ga6–O213": 1.9, "In23–O88": 2.17, "Zn51–O225": 2.25, "O81–H247": 1.02, "O201–H246": 1.0}, "broken_bonds_angstrom": {"Ga7–O68": 2.77, "In23–O81": 3.24, "In27–O225": 3.29, "Zn51–O201": 3.15, "Zn60–O98": 3.08}}, {"eV_higher": 0.79, "net_spin_moment_mu_B": 0, "new_bonds_angstrom": {"Ga6–O213": 1.87, "In38–H247": 1.87, "Zn55–H247": 1.78, "O115–H246": 1.06}, "broken_bonds_angstrom": {"Ga6–O81": 3.08, "In29–O115": 2.64, "In33–O115": 2.93}}, {"eV_higher": 1.04, "net_spin_moment_mu_B": 0, "new_bonds_angstrom": {"Ga6–O213": 1.95, "In23–O88": 2.37, "Zn51–O225": 2.19, "Zn55–O189": 2.17, "O75–H246": 1.01, "O198–H247": 1.01}, "broken_bonds_angstrom": {"Ga6–O198": 2.74, "In23–O81": 2.73, "In27–O225": 3.33, "Zn51–O201": 3.39, "Zn59–O90": 2.48}}, {"eV_higher": 1.23, "net_spin_moment_mu_B": 0, "new_bonds_angstrom": {"Ga6–O213": 1.92, "Ga10–O218": 2.22, "Zn55–O201": 2.1, "O189–H247": 0.99, "O198–H246": 1.01}, "broken_bonds_angstrom": {"Ga6–O198": 2.8, "In27–O225": 3.17, "Zn50–O114": 2.54, "Zn51–O201": 3.46, "Zn55–O227": 2.91, "Zn57–O201": 2.55}}]}}, "charges_tried_and_not_held_with_the_passivant": {"HSE06": {"+1": "an electron lay in the stack's own empty states, wholly or in part"}, "r²SCAN": {"+1": "an electron lay in the stack's own empty states, wholly or in part", "0": "an electron lay in the stack's own empty states, wholly or in part"}}, "run_times": ["r²SCAN relaxation in our DFT code, 79 runs (244 to 246 atoms): 71 to 1,413 s each on 16 vCPUs (AMD EPYC, Intel Xeon, Intel Xeon 6975P-C).", "search of the defect's forms with the learned potential PET-MAD, 6 runs (244 to 246 atoms): 206 to 599 s each on 16 vCPUs (AMD EPYC, Intel Xeon).", "r²SCAN single point with a search for lower states in our DFT code, 10 runs (244 to 246 atoms): 120 to 330 s each on 16 vCPUs (AMD EPYC, Intel Xeon 6975P-C).", "r²SCAN rough single points on the proposed forms in our DFT code, 15 runs (244 to 246 atoms): 38 to 224 s each on 16 vCPUs (AMD EPYC, AMD EPYC 9755, Intel Xeon, Intel Xeon 6975P-C).", "relaxations with a learned potential, and not DFT, 14 runs (244 to 246 atoms): 9 to 20 s each on one shared H100.", "HSE06 relaxation in our DFT code, 6 runs (245 to 246 atoms): 16 to 69 s each on one H200.", "HSE06 single point with a search for lower states in our DFT code, 2 runs (245 to 246 atoms): 36 to 39 s each on one H200.", "HSE06 relaxation in our DFT code, 8 runs (244 to 246 atoms): 323 to 1,147 s each on 16 vCPUs (AMD EPYC, Intel Xeon).", "HSE06 single point with a search for lower states in our DFT code, 5 runs (244 to 246 atoms): 535 to 1,349 s each on 32 vCPUs (AMD EPYC, Intel Xeon).", "HISS single point with a search for lower states in our DFT code, 4 runs (244 to 245 atoms): 51 to 93 s each on one H200.", "TASK single point with a search for lower states in our DFT code, 6 runs (244 to 246 atoms): 119 to 348 s each on 16 vCPUs (AMD EPYC, Intel Xeon).", "HISS single point with a search for lower states in our DFT code, 2 runs (246 atoms): 1,079 to 1,157 s each on 32 vCPUs (AMD EPYC, Intel Xeon).", "r²SCAN displacements of hydrogen in our DFT code (246 atoms): 905 s on 16 vCPUs (Intel Xeon).", "HSE06 relaxation in our DFT code (246 atoms): 61 s on one H100.", "HSE06 single point with a search for lower states in our DFT code (246 atoms): 37 s on one H100."]}